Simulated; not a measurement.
{"film": "amorphous In–Ga–Zn oxide (In:Ga:Zn = 3:1:2)", "defect": "one added H", "series": "Added H atoms in amorphous In–Ga–Zn oxide (In:Ga:Zn = 3:1:2), from site to site", "method": "Plane-wave PAW DFT in our DFT code, at the one k-point (¼, ¼, ¼) and at the film's own fixed lattice. r²SCAN found the structures, with the middle of a smooth cutoff at 330 eV in the searches and then at 540 eV. HSE06, DD-PBE0 and HISS are single points at those structures, at 510 eV. DD-PBE0 has 1/ε∞ = 0.26 of exact exchange, by the film's calculated ε∞, and HISS is a double range-separated hybrid. An even number of electrons was relaxed without spin, and then tested for a lower magnetic state in r²SCAN, but in the hybrids only at saddles with a narrow gap. \"HSE06, relaxed\" is no single point, but has each structure converged again in HSE06. At each charge DFT relaxed starting structures about the site, and for a full shell that stayed there a learned potential proposed more. The lowest form at the site was taken, which needn't be the lowest in the cell. Where hops were searched, it then settled, step by step, into any lower minimum that it reaches with its electrons kept, either over less than 0.2 eV or, if that minimum is no hop away, by a way no higher than its lowest hop. Values are for the settled form unless they say otherwise. H was searched throughout one sphere, of radius 3.5 Å about an O, so its forms lie at different places. At +1 it's a hydroxyl. At −1 it was searched as H⁻ on metal, and separately as a hydroxyl beside two electrons that metals trap within 4.2 Å of the H, and a level takes the lower of those in each method unless it says otherwise. That second search mostly began by drawing two metals together as the O between them made way. It had no learned potential, hops or settling, so how fast its form arises is unknown, and charge 0 wasn't started from it. A hop moves an O or H by over 1.5 Å to another site, or changes what an H is bonded to. It keeps any trapped electrons at every minimum and saddle on its way, and in r²SCAN has a barrier back of at least 0.15 eV. Its barrier is r²SCAN's highest saddle over the start, with no zero-point energy or correction for images. Where it has several, those within 0.1 eV of that one were tested too, and some lower ones, as where its prefactor is large. Its rate adds the waiting time over any of them that lengthens the wait by a quarter or more in some method. An untested one may still be the slowest. A rate is along that one way, and counts no time in any minimum but the start. A hop's end may fall further. A single hop may be undone, so these aren't the activation energies of diffusion. Climbing-image nudged elastic bands (NEBs) ran towards the likeliest neighbouring minima. A saddle was sought at each hump, and any that converged was relaxed down both sides, until saddles, or NEBs with no hump, joined the two ends, or a few rounds had run. The lowest hops found are given, with each sort of end in turn. Rates are from harmonic transition-state theory with quantum modes and no thermal expansion, times Skodje and Truhlar's tunnelling factor for a parabolic barrier. A prefactor is one saddle's rate divided by exp(−barrier/kT), so it includes the zero-point energy, which the barrier leaves out. Every method's rate has r²SCAN's prefactor, in which any other mode within 15 cm⁻¹ of zero counts as 15. The modes are the whole cell's, at the lower cutoff. Structures and charges are r²SCAN's. In, Ga and Zn count as bonded to O within 2.65, 2.35 and 2.5 Å, and to H within 2.45, 2.2 and 2.25. A bond to O is broken or made if it passes that by 0.15 Å on both sides. Coordinates are in Å from the O, the vacant site, the H or the middle of two H.", "film's_making": "The film is modelled by 7 cubic, periodic and stoichiometric cells of 168 atoms, with no surface and no hydrogen of their own. A learned potential cooled each from a melt, at 10 K/ps from 1,900 to 700 K, at no pressure. 1 more of this film's cells was dropped for beginning to crystallise. r²SCAN relaxed the cells to zero pressure, though a cube keeps a shear stress of about 1 GPa, and aged them: it put a vacancy (neutral, and +2) or a proton at each O, or a hydride beside each metal atom, relaxed, undid that and relaxed again, and kept any form that was over 0.04 eV lower with no O–O or metal–metal bond. A wider search can still find lower ones. A sputtered or ALD film isn't made so, and its structure may differ.", "known_errors": "At 34 sites r²SCAN's search was repeated with twice the effort and another seed. Of their 50 lowest barriers, 37 stayed within 0.05 eV. The rest moved by a median of 24%, and three several-fold, mostly as the defect began in another form. At the full cutoff and with opposite finite differences, 12 hops' r²SCAN prefactors moved by 0.08 of a decade (root mean square; 20%), but the harmonic approximation itself wasn't tested. Converged again in cells eight times as large, in r²SCAN at the lower cutoff, 61 barriers moved by 0.10 eV (root mean square; 12% of their mean), and most where the defect rearranges the film widely. Nine more had saddles whose filled level lay over r²SCAN's conduction edge or within 0.3 eV of it, and at least four of those ionised. Even with their electrons kept at the defect, the nine fell by 25% on average (17% in HSE06 at those structures), and two by over 75%. At the same structures, 31 r²SCAN barriers differed in VASP by 0.05 eV (root mean square; 6%). Against the RPA at the same structures, 36 barriers of defects with H were on average 12% lower in r²SCAN, and 7 to 8% in HSE06 and DD-PBE0, while HISS's scattered by 12%. For 24 of bare vacancies, the root mean square difference was 5% in HSE06 and DD-PBE0, 10% in r²SCAN and 14% in HISS. ", "lab_check": "We found no measurement of single hops in a film, or of H⁻'s, so only H⁺'s long-range diffusion was tested. For H⁺ in crystalline In₂O₃, HSE06's diffusivity at 450 °C was 6 times the measured one, within our bar of 30 times, but its activation energy was 44% (0.21 eV) too high, which misses our bar of 25%. In amorphous InGaZnO₄, HSE06's diffusivity (a geometric mean of eight cells) was off from four measured ones by a factor of 12 (from the logarithms' root mean square), within the bar of 30, being about 12 times too low at 100 °C and 19 times too high at 400. Its activation energy was 54% (0.44 eV) over the slope through those four, which misses the bar of 25%, and the other methods' were 46 to 68% over. The search was widened after the first comparison, in which HSE06 had a factor of 14 and 61%. The four are from one study, by way of a later paper's figure, of films rich in H whose ratio we took to be 1:1:1, and don't lie on one line: deuterium's slope up to 200 °C is 0.89 eV, and H's from 300 °C is 1.29. In crystalline ZnO, where we set no bar as measured slopes disagree, HSE06's diffusivity at 300 °C was about 85 times two measured ones, which traps may lower. Models of films' anneals and transistors' drift that were built on like calculations have missed their tests against measurements.", "cell": {"atoms": "In36 Ga12 Zn24 O96", "side_Å": 13.01, "film's_density_g/cm³": 6.19}, "site": "cell 5, site 82, an O that was chosen at random, apart from its cell's others", "charges": [{"charge": "+1", "start": {"hydrogen_is": "a hydroxyl", "hydrogen": [{"nearest_O_Å": 0.977, "next_O_Å": 2.04, "between_those_O_Å": 3.01, "nearest_O's_metals": "In at 2.14 Å (6 O), In at 2.31 Å (6 O), In at 2.46 Å (6 O)", "Bader_charge_e": 0.59}]}, "search": "16 relaxations at neighbouring places, 40 NEBs and 34 saddles", "hops": [{"hop": "the proton moves to another O", "saddles_on_the_way": 4, "at_the_highest": "a rearrangement on the way", "H_moves_Å": [3.34], "film's_change": {"furthest_move": "Ga by 0.68 Å", "move_over_0.5_Å": "1 Ga", "bonds_broken": "1 Ga–O"}, "saddle": {"its_unstable_mode_moves_most": "O", "hydrogen": [{"nearest_O_Å": 0.972, "next_O_Å": 2.2, "between_those_O_Å": 3.16, "nearest_O's_metals": "In at 2.12 Å (6 O), In at 2.26 Å (6 O)", "Bader_charge_e": 0.56}], "moving_O's_metals": "Ga at 1.90 Å (5 O), Zn at 1.93 Å (4 O), In at 2.11 Å (6 O)", "atoms_within_3.5_Å_of_the_moving_O_xyz": "O 0.00 0.00 0.00; Ga -0.82 1.69 -0.32; Zn 0.08 -0.49 -1.87; In 0.71 -0.43 1.94; O 0.59 1.64 -1.81; Zn -2.36 -1.08 -0.09; O -2.48 0.81 -0.44; In 2.28 1.30 -0.64; O 2.63 -0.24 0.72; O -1.52 -1.70 -1.90; O -1.26 -0.01 2.69; O 1.01 -2.48 1.39; O -0.52 2.67 1.32; O 1.49 1.50 2.59; Zn 2.66 -2.11 0.22", "imaginary_wavenumber_cm⁻¹": 53}, "end": {"hydrogen_is": "a hydroxyl", "hydrogen": [{"nearest_O_Å": 0.979, "next_O_Å": 1.99, "between_those_O_Å": 2.69, "nearest_O's_metals": "Zn at 2.08 Å (5 O), In at 2.14 Å (5 O), In at 2.22 Å (6 O)", "Bader_charge_e": 0.6}]}, "end_over_the_start_eV": {"r²SCAN": 0.19, "HSE06": 0.23, "DD-PBE0": 0.23, "HISS": 0.25}, "barrier_eV": {"r²SCAN": 0.57, "HSE06": 0.46, "DD-PBE0": 0.44, "HISS": 0.25, "HSE06, relaxed": 0.48}, "barrier's_range_across_methods": {"eV": 0.32, "percent_of_their_mean": 74}, "zero-point_change_eV": 0.04, "other_saddles_that_slow_it": [{"over_r²SCAN's_highest_eV": {"r²SCAN": -0.19, "HSE06": -0.09, "DD-PBE0": -0.08, "HISS": 0.04}, "imaginary_wavenumber_cm⁻¹": 62, "zero-point_change_eV": 0.01, "prefactor_THz": {"100 °C": 4.0, "250 °C": 4.7, "400 °C": 5.0}}, {"over_r²SCAN's_highest_eV": {"r²SCAN": -0.19, "HSE06": -0.08, "DD-PBE0": -0.06, "HISS": 0.18}, "imaginary_wavenumber_cm⁻¹": 894, "zero-point_change_eV": -0.1, "prefactor_THz": {"100 °C": 44.0, "250 °C": 15.0, "400 °C": 8.4}}], "rates": {"100 °C": {"prefactor_THz": 2.9, "log10_of_the_rate_per_second": {"r²SCAN": 4.8, "HSE06": 6.3, "DD-PBE0": 6.4, "HISS": 7.8, "HSE06, relaxed": 6.0}, "range_in_decades": 3.0, "H's_rate_over_D's": 1.0}, "250 °C": {"prefactor_THz": 3.8, "log10_of_the_rate_per_second": {"r²SCAN": 7.1, "HSE06": 8.1, "DD-PBE0": 8.2, "HISS": 9.0, "HSE06, relaxed": 7.9}, "range_in_decades": 1.9, "H's_rate_over_D's": 1.0}, "400 °C": {"prefactor_THz": 4.4, "log10_of_the_rate_per_second": {"r²SCAN": 8.4, "HSE06": 9.1, "DD-PBE0": 9.2, "HISS": 9.7, "HSE06, relaxed": 8.9}, "range_in_decades": 1.3, "H's_rate_over_D's": 1.0}}, "notes": ["At the end, relaxing in HSE06 led to another structure, with a move of 0.7 Å, so that has no value.", "Its rates, and H's over D's (in r²SCAN), count the other saddles given too, while the barrier and the prefactor beside them are those of r²SCAN's highest alone. A height over it is from single points at both saddles, as the search left them, with spin tested only at a narrow gap. Relaxed HSE06 takes HSE06's."]}, {"hop": "the proton moves to another O", "saddles_on_the_way": 3, "H_moves_Å": [3.63], "film's_change": {"furthest_move": "In by 1.45 Å", "move_over_0.5_Å": "2 In, 2 Zn, 12 O and 1 Ga", "bonds_broken": "4 In–O, 2 Ga–O and 3 Zn–O", "bonds_made": "5 In–O, 1 Ga–O and 3 Zn–O"}, "saddle": {"its_unstable_mode_moves_most": "H", "hydrogen": [{"nearest_O_Å": 1.22, "next_O_Å": 1.25, "between_those_O_Å": 2.42, "nearest_O's_metals": "Zn at 1.95 Å (4 O), In at 2.10 Å (6 O), In at 2.25 Å (5 O)", "Bader_charge_e": 0.6}], "atoms_within_3.5_Å_of_the_moving_H_xyz": "H 0.00 0.00 0.00; O -0.12 0.98 0.71; O 0.60 -0.88 -0.65; In 1.91 0.43 0.88; In 0.18 2.54 -0.88; Zn -1.40 0.84 2.18; In -0.68 -1.67 -2.08; O -1.69 1.85 -1.45; O -1.70 -1.16 2.09; O 2.10 1.97 -0.60; Zn -2.86 -0.65 0.44; O 1.73 -1.27 2.11; O -2.64 -1.82 -1.02; O -2.98 1.23 0.98; In 2.55 -1.73 -1.52", "imaginary_wavenumber_cm⁻¹": 1098}, "end": {"hydrogen_is": "a hydroxyl", "hydrogen": [{"nearest_O_Å": 0.974, "next_O_Å": 1.87, "between_those_O_Å": 2.7, "nearest_O's_metals": "Zn at 1.96 Å (4 O), In at 2.12 Å (6 O)", "Bader_charge_e": 0.59}]}, "end_over_the_start_eV": {"r²SCAN": 0.13, "HSE06": 0.09, "DD-PBE0": 0.07, "HISS": -0.12, "HSE06, relaxed": 0.1}, "barrier_eV": {"r²SCAN": 0.75, "HSE06": 0.75, "DD-PBE0": 0.74, "HISS": 0.62, "HSE06, relaxed": 0.76}, "barrier's_range_across_methods": {"eV": 0.14, "percent_of_their_mean": 20}, "zero-point_change_eV": -0.07, "rates": {"100 °C": {"prefactor_THz": 64.0, "log10_of_the_rate_per_second": {"r²SCAN": 3.7, "HSE06": 3.7, "DD-PBE0": 3.8, "HISS": 5.5, "HSE06, relaxed": 3.5}, "range_in_decades": 1.9, "H's_rate_over_D's": 5.9}, "250 °C": {"prefactor_THz": 19.0, "log10_of_the_rate_per_second": {"r²SCAN": 6.1, "HSE06": 6.1, "DD-PBE0": 6.2, "HISS": 7.3, "HSE06, relaxed": 6.0}, "range_in_decades": 1.4, "H's_rate_over_D's": 3.3}, "400 °C": {"prefactor_THz": 11.0, "log10_of_the_rate_per_second": {"r²SCAN": 7.4, "HSE06": 7.4, "DD-PBE0": 7.5, "HISS": 8.4, "HSE06, relaxed": 7.3}, "range_in_decades": 1.1, "H's_rate_over_D's": 2.5}}}, {"hop": "the proton moves to another O", "saddles_on_the_way": 3, "H_moves_Å": [3.47], "film's_change": {"furthest_move": "Zn by 0.92 Å", "move_over_0.5_Å": "1 Zn, 4 O and 1 Ga", "bonds_broken": "2 In–O, 2 Ga–O and 1 Zn–O", "bonds_made": "4 In–O, 1 Ga–O and 1 Zn–O"}, "saddle": {"its_unstable_mode_moves_most": "H", "hydrogen": [{"nearest_O_Å": 1.222, "next_O_Å": 1.26, "between_those_O_Å": 2.42, "nearest_O's_metals": "Ga at 1.86 Å (4 O), In at 2.35 Å (6 O), In at 2.43 Å (6 O)", "Bader_charge_e": 0.59}], "atoms_within_3.5_Å_of_the_moving_H_xyz": "H 0.00 0.00 0.00; O -0.53 0.22 -1.08; O 0.30 -0.72 0.99; In -1.06 -1.90 -0.20; Ga -1.30 1.91 -1.22; O 0.82 -2.18 -1.30; O 2.58 0.20 -0.93; O 1.55 1.96 1.24; In 2.18 -1.77 0.25; In 1.32 -0.30 -2.56; In 1.39 0.31 2.61; O -1.85 2.36 0.49; Zn 2.09 2.20 -0.63; O 0.30 2.87 -1.38; In -0.32 2.64 1.79", "imaginary_wavenumber_cm⁻¹": 1113}, "end": {"hydrogen_is": "a hydroxyl", "hydrogen": [{"nearest_O_Å": 0.979, "next_O_Å": 2.11, "between_those_O_Å": 2.82, "nearest_O's_metals": "Ga at 1.89 Å (4 O), In at 2.32 Å (6 O)", "Bader_charge_e": 0.58}]}, "end_over_the_start_eV": {"r²SCAN": 0.52, "HSE06": 0.51, "DD-PBE0": 0.51, "HISS": 0.43, "HSE06, relaxed": 0.51}, "barrier_eV": {"r²SCAN": 0.8, "HSE06": 0.8, "DD-PBE0": 0.81, "HISS": 0.78, "HSE06, relaxed": 0.82}, "barrier's_range_across_methods": {"eV": 0.04, "percent_of_their_mean": 5}, "zero-point_change_eV": -0.09, "rates": {"100 °C": {"prefactor_THz": 87.0, "log10_of_the_rate_per_second": {"r²SCAN": 3.1, "HSE06": 3.1, "DD-PBE0": 3.0, "HISS": 3.5, "HSE06, relaxed": 2.9}, "range_in_decades": 0.6, "H's_rate_over_D's": 5.5}, "250 °C": {"prefactor_THz": 25.0, "log10_of_the_rate_per_second": {"r²SCAN": 5.7, "HSE06": 5.6, "DD-PBE0": 5.6, "HISS": 5.9, "HSE06, relaxed": 5.5}, "range_in_decades": 0.4, "H's_rate_over_D's": 3.2}, "400 °C": {"prefactor_THz": 13.0, "log10_of_the_rate_per_second": {"r²SCAN": 7.1, "HSE06": 7.1, "DD-PBE0": 7.1, "HISS": 7.3, "HSE06, relaxed": 7.0}, "range_in_decades": 0.3, "H's_rate_over_D's": 2.5}}}]}, {"charge": "−1", "start": {"hydrogen_is": "H on metal", "hydrogen": [{"nearest_O_Å": 2.642, "its_metals": "Ga at 1.58 Å (3 O), In at 2.24 Å (5 O)", "Bader_charge_e": -0.43}]}, "search": "22 relaxations at neighbouring places, 17 NEBs and 20 saddles", "ionising": "It can give electrons to the conduction band, as it becomes a hydroxyl. In r²SCAN the lowest such way found has its top 1.15 eV over the start. That is only an upper bound, and has no rate, since the band lies well over its true edge at this k-point. That way is lower than any hop that was found at this charge, so in r²SCAN it would probably ionise first.", "hops": [{"hop": "H moves among the metals", "saddles_on_the_way": 1, "H_moves_Å": [2.47], "film's_change": {"furthest_move": "O by 1.31 Å", "move_over_0.5_Å": "4 O and 1 In", "bonds_broken": "3 In–O and 1 Zn–O", "bonds_made": "2 In–O and 1 Ga–O"}, "saddle": {"its_unstable_mode_moves_most": "H", "hydrogen": [{"nearest_O_Å": 2.452, "its_metals": "Ga at 1.75 Å (4 O), In at 2.07 Å (6 O)", "Bader_charge_e": -0.47}], "atoms_within_3.5_Å_of_the_moving_H_xyz": "H 0.00 0.00 0.00; Ga -1.05 -1.38 0.24; In 1.35 1.31 -0.85; O -1.71 -0.86 -1.53; O -0.44 2.43 -0.12; O 0.47 -2.45 0.26; O -0.88 -0.98 2.19; O 2.75 0.00 0.20; In -1.77 1.58 -1.44; O 0.06 1.09 -2.57; Zn -0.11 -0.87 -2.72; O 1.83 -1.39 -2.21; In 1.45 -2.20 2.03; O 0.60 1.82 2.74; Ga 2.96 -1.65 -0.69; In 2.58 1.03 2.11", "imaginary_wavenumber_cm⁻¹": 87}, "end": {"hydrogen_is": "H on metal", "hydrogen": [{"nearest_O_Å": 2.549, "its_metals": "In at 1.80 Å (5 O)", "Bader_charge_e": -0.43}]}, "end_over_the_start_eV": {"r²SCAN": 0.96, "HSE06": 0.9, "DD-PBE0": 0.9, "HISS": 0.89}, "barrier_eV": {"r²SCAN": 1.15, "HSE06": 1.17, "DD-PBE0": 1.19, "HISS": 1.32, "HSE06, relaxed": 1.16}, "barrier's_range_across_methods": {"eV": 0.17, "percent_of_their_mean": 14}, "zero-point_change_eV": -0.05, "rates": {"100 °C": {"prefactor_THz": 300.0, "log10_of_the_rate_per_second": {"r²SCAN": -1.1, "HSE06": -1.3, "DD-PBE0": -1.5, "HISS": -3.4, "HSE06, relaxed": -1.2}, "range_in_decades": 2.3, "H's_rate_over_D's": 1.2}, "250 °C": {"prefactor_THz": 240.0, "log10_of_the_rate_per_second": {"r²SCAN": 3.3, "HSE06": 3.1, "DD-PBE0": 3.0, "HISS": 1.7, "HSE06, relaxed": 3.2}, "range_in_decades": 1.6, "H's_rate_over_D's": 1.2}, "400 °C": {"prefactor_THz": 220.0, "log10_of_the_rate_per_second": {"r²SCAN": 5.7, "HSE06": 5.6, "DD-PBE0": 5.5, "HISS": 4.4, "HSE06, relaxed": 5.6}, "range_in_decades": 1.3, "H's_rate_over_D's": 1.1}}, "notes": ["At the end, relaxing in HSE06 led to another structure, with a move of 0.6 Å, so that has no value."]}, {"hop": "from H on metal to a hydroxyl", "saddles_on_the_way": 1, "H_moves_Å": [1.88], "film's_change": {"furthest_move": "Ga by 0.67 Å", "move_over_0.5_Å": "1 Ga", "bonds_broken": "1 Ga–O", "bonds_made": "1 Ga–O"}, "saddle": {"its_unstable_mode_moves_most": "H", "hydrogen": [{"nearest_O_Å": 1.393, "next_O_Å": 2.77, "between_those_O_Å": 3.37, "nearest_O's_metals": "Zn at 1.95 Å (4 O), In at 2.19 Å (5 O), In at 2.22 Å (5 O)", "its_metals": "Ga at 1.67 Å (3 O)", "Bader_charge_e": -0.04}], "atoms_within_3.5_Å_of_the_moving_H_xyz": "H 0.00 0.00 0.00; O -0.09 -0.71 -1.19; Ga 0.45 -0.51 1.52; Zn 1.59 0.01 -1.87; In -0.10 2.56 -0.32; O -0.91 -1.81 1.89; In -2.05 -0.08 -1.94; O 2.00 -1.52 1.32; O 1.67 1.91 -1.45; O -1.47 1.91 -1.89; O -2.03 2.32 0.72; O -3.08 -0.70 -0.20; In -0.39 -2.90 -1.47; Zn -3.04 0.63 1.24; O 0.88 -0.09 3.34", "imaginary_wavenumber_cm⁻¹": 1210}, "end": {"hydrogen_is": "a hydroxyl", "hydrogen": [{"nearest_O_Å": 0.996, "next_O_Å": 2.74, "between_those_O_Å": 3.4, "nearest_O's_metals": "Zn at 2.00 Å (4 O), In at 2.28 Å (5 O), In at 2.29 Å (5 O)", "Bader_charge_e": 0.46}], "trapped_electrons": {"of_the_highest_filled_level": "Ga with 3 O has 23% (and gains 0.83 e)"}}, "end_over_the_start_eV": {"r²SCAN": 0.83, "HSE06": 0.87, "DD-PBE0": 0.91, "HISS": 1.13, "HSE06, relaxed": 0.84}, "barrier_eV": {"r²SCAN": 1.28, "HSE06": 1.35, "DD-PBE0": 1.37, "HISS": 1.56, "HSE06, relaxed": 1.35}, "barrier's_range_across_methods": {"eV": 0.29, "percent_of_their_mean": 21}, "zero-point_change_eV": -0.06, "rates": {"100 °C": {"prefactor_THz": 220.0, "log10_of_the_rate_per_second": {"HSE06": -3.9, "DD-PBE0": -4.2, "HISS": -6.8, "HSE06, relaxed": -3.8}, "range_in_decades": 2.9, "H's_rate_over_D's": 3.4}, "250 °C": {"prefactor_THz": 86.0, "log10_of_the_rate_per_second": {"HSE06": 0.9, "DD-PBE0": 0.7, "HISS": -1.1, "HSE06, relaxed": 1.0}, "range_in_decades": 2.1, "H's_rate_over_D's": 2.1}, "400 °C": {"prefactor_THz": 60.0, "log10_of_the_rate_per_second": {"HSE06": 3.7, "DD-PBE0": 3.5, "HISS": 2.1, "HSE06, relaxed": 3.7}, "range_in_decades": 1.6, "H's_rate_over_D's": 1.8}}, "notes": ["At the saddle, in r²SCAN, the highest filled level lies over the conduction edge or within 0.3 eV of it, so in a larger cell the band may take its electrons.", "At the end, in r²SCAN and HSE06, the highest filled level lies over the conduction edge or within 0.3 eV of it, so in a larger cell the band may take its electrons."]}]}], "note_on_the_runs": "A run of rough relaxations has up to four, with the time of all and the steps of the longest.", "run_times": ["rough r²SCAN relaxations of a search, in our DFT code, 10 runs (169 atoms): 135 to 612 s each on 8 vCPUs (AMD EPYC).", "rough r²SCAN bands, with their saddles and descents, in our DFT code, 57 runs (169 atoms): 120 to 2,647 s each on 8 vCPUs (AMD EPYC, Intel Xeon).", "r²SCAN saddle search and single point, in our DFT code, 6 runs (169 atoms): 253 to 375 s each on 8 vCPUs (AMD EPYC).", "single points in HSE06, DD-PBE0, HISS, with the search for lower states, in our DFT code, 10 runs (169 atoms): 38 to 103 s each on one H200.", "HSE06 saddle search and single point, in our DFT code, 5 runs (169 atoms): 27 to 37 s each on one H200.", "r²SCAN relaxation and single point, in our DFT code, 5 runs (169 atoms): 200 to 266 s each on 8 vCPUs (AMD EPYC).", "HSE06 relaxation and single point, in our DFT code, 5 runs (169 atoms): 26 to 35 s each on one H200.", "the whole cell's rough r²SCAN force constants, by finite differences, in our DFT code, 7 runs (169 atoms): 165 to 265 s each on one H200.", "the whole cell's rough r²SCAN force constants, by finite differences, in our DFT code, 3 runs (169 atoms): 192 to 252 s each on one H100.", "single points in r²SCAN, HSE06, DD-PBE0, HISS, with the search for lower states, in our DFT code, 4 runs (169 atoms): 42 to 80 s each on one H100."]}